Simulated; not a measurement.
{"formula": "Ni5Zn", "space_group": "Pmmn", "property": "plasma frequency and Fermi velocity", "method": {"name": "r²SCAN", "program": "The DFT code and BoltzTraP2 26.3.1", "known_error": "In our tests on 28 metals, its plasma frequencies missed the measured ones by 13% in the median and were mostly too high, most of all in the magnets Fe and FeSn, at 1.7 and 2.6 times the measured."}, "notes": ["BoltzTraP2 interpolated the bands from 1820 irreducible k-points. The sums over the Fermi surface are at 300 K, without spin–orbit coupling. The plasma frequency is Drude's, unscreened. All electrons are taken to have one mean free path λ, which isn't calculated. Correlations that make electrons heavier are left out.", "These are the figures of the magnetic order that is given, and can change much with that order.", "The remaining notes are on the crystal's structure and ground state.", "r²SCAN can give a metal moments that are too large, or that the real one lacks, and can choose the wrong order."], "caution": "The crystal's structure or ground state is in some doubt; see the notes after the results.", "values": {"plasma_frequency_eV": 4.92, "rms_fermi_velocity_1e5_m_per_s": 3.33, "resistivity_times_mean_free_path_1e-16_ohm_m2": 9.46, "lowest_plasma_frequency_eV": 4.45, "highest_plasma_frequency_eV": 5.16, "resistivity_times_mean_free_path_along_best_axis_1e-16_ohm_m2": 8.83, "resistivity_times_mean_free_path_along_worst_axis_1e-16_ohm_m2": 10.9, "spin_polarisation_of_current_percent": 59}, "structure": {"origin_choice": 2, "cell": {"a": 3.512, "b": 7.454, "c": 4.966}, "sites": [["Ni", "2a", 0.25, 0.25, 0.1219], ["Ni", "4e", 0.25, 0.5818, 0.1226], ["Ni", "4e", 0.25, 0.5826, 0.6309], ["Zn", "2a", 0.25, 0.25, 0.6226]], "relaxed_in": "r²SCAN", "starting_structure": "a calculated one from the Alexandria database"}, "ground_state": {"method": "r²SCAN", "program": "dft", "energy_above_hull_meV_per_atom": 26, "magnetic_order": "ferromagnetic"}, "notes_on_the_results": {"notes": ["The plasma frequency is 5.16 eV along c, 5.13 along b and 4.45 along a, with a root mean square of 4.92.", "The resistivity times λ is 8.83 × 10⁻¹⁶ Ω m² along b, 8.94 along c and 10.9 along a, with a harmonic mean of 9.46.", "The mean plasma frequency is 4.39 eV for the majority spin and 2.23 eV for the minority spin, which add in squares. In these sums the two spins have 0.15 and 0.76 states per eV and atom, with root-mean-square velocities of 7.33 and 1.65 × 10⁵ m/s. With one relaxation time, the current's spin polarisation is 59%, in favour of the majority spin.", "The remaining notes are on the crystal's structure and ground state.", "Another structure of this formula, one from Alexandria in space group Cmmm, lies 9 meV per atom below the crystal."]}, "run_times": {"this_property": ["r²SCAN single point with band energies, 12 runs (12 atoms, 720 k-points, spin-polarised): from 26 s (bands at 364 k-points) to 2.0 min (bands at 320 k-points) on 16 vCPUs, summing to 12 min.", "BoltzTraP2, band interpolation and Boltzmann transport, 4 runs (12 atoms, 26 bands): from 37 s (112 irreducible k-points) to 66 s (1,820 irreducible k-points) on 4 vCPUs (AMD EPYC), summing to 3.2 min.", "Together these used 3.5 vCPU-hours."]}}